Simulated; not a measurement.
{"formula": "Ba2IrCuAl4", "space_group": "Amm2", "property": "surface energy and work function", "of": {"face": "(0 0 1)", "terminations": ["Ba, with 2 Al at 1.90 Å and Ir at 2.23 Å beneath it as cut", "Ba, with 2 Al at 1.86 Å and Cu at 2.31 Å beneath it as cut"]}, "method": {"name": "r²SCAN on a slab", "program": "dft", "known_error": "In our r²SCAN tests, work functions were 0.2 eV too low on average and up to 0.7 (37 faces of 16 crystals), and five elements' mean surface energies within 21% of measurement; compounds' are untested."}, "notes": ["The surface stress is rough: in our test on one face of a metal, it went from 0.8 to 1.9 N/m with the mesh and the thickness.", "The cut breaks 25.9 Ba–Al (3.81 to 3.83 Å), 6.5 Ba–Ba (3.79 Å), 3.2 Ba–Cu (3.30 Å) and 3.2 Ba–Ir (3.22 Å) bonds per nm², for the two new faces together.", "The slab's two sides differ, so its energy and stress are their means, and any pair of numbers is in the order of the terminations.", "The slab is bare and stoichiometric. A learned potential (PET-OMat) chose its cut and starting positions, from which r²SCAN relaxed it, with its middle held. A reconstruction may have been missed, and no other thickness was tried.", "The values leave out spin–orbit coupling."], "structure": {"cell": {"a": 7.313, "b": 4.229, "c": 12.365}, "sites": [["Ba", "2a", 0, 0, 0], ["Ba", "2b", 0.5, 0, 0.0805], ["Ir", "2a", 0, 0, 0.2607], ["Cu", "2b", 0.5, 0, 0.8134], ["Al", "4c", 0.185, 0, 0.7341], ["Al", "4c", 0.3139, 0, 0.3495]], "relaxed_in": "r²SCAN", "starting_structure": "a calculated one from the Open Quantum Materials Database", "slab": {"atoms": 24, "thickness_A": 18.5, "surface_cell": {"a": 4.23, "b": 7.31, "gamma": 90.0}}}, "values": {"mean_surface_energy_J_per_m2": 0.69, "work_function_eV": [1.64, 1.65], "mean_tensile_surface_stress_averaged_over_directions_N_per_m": 0.7, "outer_atoms_move_out_from_slab_middle_A": [{"Ba": -0.18}, {"Ba": -0.22}]}, "ground_state": {"method": "r²SCAN", "program": "dft", "energy_above_hull_meV_per_atom": 6, "magnetic_order": "none"}, "notes_on_the_results": {"notes": ["Another cut of this face gives 0.72 J/m², as the mean of its two sides."]}, "run_times": {"this_property": ["The learned potential PET-OMat, first guess at the structure, which DFT may not use (8 atoms): 9 s on 4 vCPUs (AMD EPYC).", "The learned potential PET-OMat, screening and relaxations of candidate slabs, 3 runs (at most 112 atoms): from 29 s (1 face) to 2.5 min (13 faces) on 16 vCPUs (AMD EPYC), summing to 3.5 min.", "r²SCAN relaxation in a fixed cell, 5 runs (cell with vacuum): from 38 s (40 atoms, 15 k-points, 6 steps) to 94 s (48 atoms, 25 k-points, 6 steps) on 16 vCPUs, summing to 4.6 min.", "r²SCAN single point, 10 runs: from 12 s (8 atoms, 1,521 k-points) to 76 s (32 atoms, 65 k-points, cell with vacuum) on 16 vCPUs, summing to 7.7 min.", "Together these used 4.2 vCPU-hours.", "These runs were for 5 cuts of its faces together."]}}